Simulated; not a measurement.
{"molecule": "Hf(OH)3", "what": "How trihydroxohafnium ionises, takes up an electron and breaks into ions, in the gas", "formula": "H3HfO3", "ligands": {"OH": "hydroxo"}, "about": "Each species is calculated as one molecule in vacuum, in its lowest form found. Molecules are chosen to fill series, and some have never been made.", "series": ["The ions of M(OH)3, in the gas", "The ions of Hf(OH)2X, in the gas", "The ions of HfX3, in the gas", "The ions of HfCp₃₋ₙ(OH)ₙ, in the gas", "The ions of HfF₃₋ₙ(OH)ₙ, in the gas", "The ions of HfCl₃₋ₙ(OH)ₙ, in the gas", "The ions of Hf(NMe2)₃₋ₙ(OH)ₙ, in the gas", "The ions of Hf(OH)ₙ, in the gas", "Ions by the loss of OH from M(OH)3, in the gas", "Ions by the loss of OH from Hf(OH)2X, in the gas", "Ions by the loss of X from Hf(OH)2X, in the gas", "Ions by the loss of X from HfX3, in the gas", "Ions by the loss of OH from HfCp₃₋ₙ(OH)ₙ, in the gas", "Ions by the loss of OH from HfF₃₋ₙ(OH)ₙ, in the gas", "Ions by the loss of OH from HfCl₃₋ₙ(OH)ₙ, in the gas", "Ions by the loss of OH from Hf(NMe2)₃₋ₙ(OH)ₙ, in the gas", "Ions by the loss of OH from Hf(OH)ₙ, in the gas"], "method": {"program": "PySCF 2.15.1, with density fitting. Our own code converges most of its orbitals, by direct minimisation, moves the atoms, and does some of its sums in a faster order.", "structures": "Relaxed in ωB97X-D3(BJ) and def2-TZVP (def2-SVP on C and H past 12 atoms), with core potentials beyond Kr, and with diffuse s and p functions for an anion. Differences of its forces gave the harmonic vibrations. Hirshfeld's charges and spins rest on spherical, spin-restricted Hartree–Fock atoms in their ground configurations, with fractional fillings.", "search": "A neutral's shapes, conformers and spins were searched with the learned potential OrbMol-v2, and then with DFT. Each ion was relaxed in its likely spins, first in def2-SVP, from the neutral's structure, from forms that the potential proposed and, with up to 8 atoms, from stretched and bent ones. It's the lowest form that any start reached, even if its bonds changed. Other isomers weren't searched for, and may lie lower.", "energies": "Differences of single points on those structures, with all electrons and scalar relativity (X2C), in x2c-TZVPPall with diffuse s, p and d functions (on H, x2c-TZVPall with a diffuse s). Each electronic state is the lowest found in ωB97X-D3(BJ), and the other methods start from it. Open shells are unrestricted, and so is a singlet where that was found to lower it. The main method is ωB97M-V, whose VV10 term is added after convergence, and B2GP-PLYP is a double hybrid. Each species has the spin that is lowest in ωB97M-V, unless all three other functionals put another lower. PBE0, and r²SCAN more so, tend to spread a hole or an extra electron too widely, which makes such ions too stable. An anion counts only if it holds its electron, in ωB97M-V and at its own structure, since the energy of one that doesn't depends on the basis.", "CCSD(T)": "On BHandHLYP's determinant of the same state, in x2c-QZVPPall with diffuse s to f functions (on H, x2c-TZVPPall with diffuse s and p). The empty orbitals are cut to the natural ones with fillings over about 10⁻⁴, and MP2 adds the rest. The valence is correlated, with the outer core of groups 1 to 12 and the filled d shell of groups 13 and 14. It isn't extrapolated to a complete basis.", "shared_terms": "Every method's value includes the same spin–orbit shift, from two-component X2C with Boettger's screening, in a split-valence basis, with 30% exact and 70% non-collinear Slater exchange, whose spin part is scaled where a transition metal's spin would otherwise change. In tests that scaling itself lowered a state by up to 0.14 eV (2% of an ionisation energy), and which states had it isn't recorded. The shift can also miss much of a degenerate level's lowering, which matters most in small radicals of heavy metals. Adiabatic values and thresholds are for 0 K, with the same unscaled zero-point energies. Vertical ones have none. An affinity is positive where the anion lies below the neutral.", "neutrals_whose_search_was_refined_in_PBE0-D3(BJ)_in_dft": ["Hf(OH)3", "Hf(OH)2", "OH"]}, "checks_against_measurements": ["On 24 measured vertical ionisation energies of transition metals' compounds (d⁰ and d¹⁰ halides and oxides, metallocenes and two carbonyls), ωB97M-V is off by a mean of 0.22 eV (2.3%), which passes the limit of 5% that was set beforehand, as do its trends. It had no case like this one, so this counts as unchecked.", "On 23 measured adiabatic ionisation energies of transition metals' compounds (small oxides, carbonyls, Cp compounds and three monofluorides), ωB97M-V is off by a mean of 0.22 eV (2.9%), which passes the limit of 5% that was set beforehand, as do its trends. It had no case like this one, so this counts as unchecked.", "On 36 measured adiabatic electron affinities of transition metals' compounds (mostly oxides and carbonyls, with only two halides), ωB97M-V is off by a mean of 0.20 eV (9.8%), which passes the limit of 12% that was set beforehand, as do its trends. It had no case like this one, so this counts as unchecked.", "On 14 measured vertical detachment energies (two thirds of them of metal halides' closed-shell anions), ωB97M-V is off by a mean of 0.13 eV (2.7%), but that is too few to judge. It gave no value for 1 more. Its mean signed error is -2.0%, and its largest is 0.22 eV. Its differences between related molecules are 17% off, and 5 of the 5 that are clearly not zero have the right sign. The other methods' mean errors are PBE0-D3(BJ) 11.1% on 14, r²SCAN-D4 15.0% on 14, B2GP-PLYP-D3(BJ) 5.4% on 14, CCSD(T) 1.2% on 14.", "On 16 measured thresholds of dissociative ionisation (of halomethanes, three hydrides and three carbonyls), ωB97M-V is off by a mean of 0.25 eV (2.1%), which passes the limit of 3% that was set beforehand, as do its trends. It had no case like this one, so this counts as unchecked.", "Vertical affinities and the other thresholds have no check of their own."], "check_of_the_search": "120 of these molecules, of up to 25 atoms, were drawn at random and calculated again from other starts, with twice the search. Of 63 main-group ones, 59 kept their ionisation energies and adiabatic affinity within 0.05 eV (about 0.5% of an ionisation energy), and in 1 a value changed by over 0.2 eV or only one search found the ion. Of 57 with a transition metal, 54 kept their ionisation energies and adiabatic affinity within 0.05 eV (about 0.5% of an ionisation energy), and in none a value changed by over 0.2 eV or only one search found the ion.", "check_in_a_second_code": "Psi4 1.11 repeated ωB97M-V's single points for 56 small molecules drawn at random, from its own first guess and with no search for the electronic state. Of 99 adiabatic ionisation energies and affinities, 88 agree within 0.02 eV (about 0.2% of an ionisation energy, or 1% of an affinity), and 9 differ by over 0.1 eV. In 8 of those Psi4's total energies are the higher, as they would be if it stopped in a higher state. The median difference is 0.3 meV. ", "ionisation": {"vertical_ionisation_energy": {"eV": {"ωB97M-V": 6.6, "PBE0-D3(BJ)": 6.7, "r²SCAN-D4": 6.76, "B2GP-PLYP-D3(BJ)": 6.62, "CCSD(T)": 6.62}, "agreement": "They agree on its sign, and span 0.16 eV (2% of ωB97M-V's).", "of_which_eV": {"spin–orbit": 0.01}}, "adiabatic_ionisation_energy": {"eV": {"ωB97M-V": 6.38, "PBE0-D3(BJ)": 6.42, "r²SCAN-D4": 6.46, "B2GP-PLYP-D3(BJ)": 6.42, "CCSD(T)": 6.45}, "agreement": "They agree on its sign, and span 0.08 eV (1% of ωB97M-V's).", "of_which_eV": {"zero-point": 0.07, "spin–orbit": -0.04}}, "the_ion's_relaxation_from_the_neutral's_structure_in_ωB97M-V_eV": -0.25, "the_orbital_that_is_emptied_in_ωB97M-V": {"percent_on": {"Hf 5d": 52, "Hf 6s": 42, "beyond the free atoms' filled and partly filled shells": 5}, "rms_radius_Å": 1.7, "without_that_electron_it_is_a": "singlet"}}, "attachment": {"vertical_electron_affinity": {"eV": {"ωB97M-V": 0.25, "PBE0-D3(BJ)": 0.23, "r²SCAN-D4": 0.14, "B2GP-PLYP-D3(BJ)": 0.33, "CCSD(T)": 0.42}, "agreement": "They agree on its sign, and span 0.28 eV (112% of ωB97M-V's).", "of_which_eV": {"spin–orbit": 0.0}}, "adiabatic_electron_affinity": {"eV": {"ωB97M-V": 0.44, "PBE0-D3(BJ)": 0.42, "r²SCAN-D4": 0.34, "B2GP-PLYP-D3(BJ)": 0.46, "CCSD(T)": 0.54}, "agreement": "They agree on its sign, and span 0.20 eV (45% of ωB97M-V's).", "of_which_eV": {"zero-point": 0.06, "spin–orbit": -0.02}}, "anion's_vertical_detachment_energy": {"eV": {"ωB97M-V": 1.12, "PBE0-D3(BJ)": 1.05, "r²SCAN-D4": 0.97, "B2GP-PLYP-D3(BJ)": 1.12, "CCSD(T)": 1.21}, "agreement": "They agree on its sign, and span 0.24 eV (21% of ωB97M-V's).", "of_which_eV": {"spin–orbit": 0.0}}, "the_ion's_relaxation_from_the_neutral's_structure_in_ωB97M-V_eV": -0.15, "the_extra_electron's_orbital_in_the_relaxed_anion_in_ωB97M-V": {"percent_on": {"Hf 6s": 47, "Hf 5d": 34, "H 1s": 5, "beyond the free atoms' filled and partly filled shells": 11}, "rms_radius_Å": 2.3, "without_that_electron_it_is_a": "doublet"}}, "breaking": {"a_threshold_is": "The least energy that an electron has to bring, for two parts at rest in their lowest forms. An ion can appear later than that, since no barrier or rate of breaking is calculated, and attachment happens only at the molecule's resonances, which aren't calculated either. A negative threshold means that the step gives out energy. To break a bond into neutrals or an ion pair, an electron usually has to excite the molecule first, which can take several eV more than the energy given. Only the breaks that are listed were calculated, and another, such as one within a ligand or the loss of H2 or HX, may need less.", "breaks": [{"parts": [{"species": "Hf(OH)2", "name": "dihydroxohafnium", "spins": {"Hf(OH)2": "singlet", "Hf(OH)2⁺": "doublet", "Hf(OH)2⁻": "doublet"}, "in_ωB97M-V_eV": {"adiabatic ionisation energy": 6.66, "adiabatic electron affinity": 0.1}}, {"species": "OH", "name": "hydroxyl radical", "spins": {"OH": "doublet", "OH⁺": "triplet", "OH⁻": "singlet"}, "in_ωB97M-V_eV": {"adiabatic ionisation energy": 12.98, "adiabatic electron affinity": 1.7}}], "thresholds": [{"bond dissociation energy at 0 K": "Hf(OH)3 → Hf(OH)2 + OH", "eV": {"ωB97M-V": 5.34, "PBE0-D3(BJ)": 5.48, "r²SCAN-D4": 5.86, "B2GP-PLYP-D3(BJ)": 5.46, "CCSD(T)": 5.34}, "agreement": "They agree on its sign, and span 0.52 eV (10% of ωB97M-V's).", "of_which_eV": {"zero-point": -0.07, "spin–orbit": 0.05}}, {"dissociative ionisation": "e⁻ + Hf(OH)3 → Hf(OH)2⁺ + OH + 2 e⁻", "eV": {"ωB97M-V": 12.0, "PBE0-D3(BJ)": 11.85, "r²SCAN-D4": 11.96, "B2GP-PLYP-D3(BJ)": 12.0, "CCSD(T)": 12.07}, "agreement": "They agree on its sign, and span 0.22 eV (2% of ωB97M-V's).", "of_which_eV": {"zero-point": -0.06, "spin–orbit": 0.01}, "dissociation_energy_of_Hf(OH)3⁺_into_these_in_ωB97M-V_eV": 5.62}, {"dissociative ionisation": "e⁻ + Hf(OH)3 → Hf(OH)2 + OH⁺ + 2 e⁻", "eV": {"ωB97M-V": 18.31, "PBE0-D3(BJ)": 18.43, "r²SCAN-D4": 18.85, "B2GP-PLYP-D3(BJ)": 18.39, "CCSD(T)": 18.27}, "agreement": "They agree on its sign, and span 0.58 eV (3% of ωB97M-V's).", "of_which_eV": {"zero-point": -0.11, "spin–orbit": 0.05}, "dissociation_energy_of_Hf(OH)3⁺_into_these_in_ωB97M-V_eV": 11.94}, {"dissociative attachment": "e⁻ + Hf(OH)3 → Hf(OH)2⁻ + OH", "eV": {"ωB97M-V": 5.23, "PBE0-D3(BJ)": 5.23, "r²SCAN-D4": 5.37, "B2GP-PLYP-D3(BJ)": 5.31, "CCSD(T)": 5.19}, "agreement": "They agree on its sign, and span 0.18 eV (3% of ωB97M-V's).", "of_which_eV": {"zero-point": -0.14, "spin–orbit": -0.03}, "dissociation_energy_of_Hf(OH)3⁻_into_these_in_ωB97M-V_eV": 5.67}, {"dissociative attachment": "e⁻ + Hf(OH)3 → Hf(OH)2 + OH⁻", "eV": {"ωB97M-V": 3.63, "PBE0-D3(BJ)": 3.9, "r²SCAN-D4": 4.25, "B2GP-PLYP-D3(BJ)": 3.72, "CCSD(T)": 3.56}, "agreement": "They agree on its sign, and span 0.69 eV (19% of ωB97M-V's).", "of_which_eV": {"zero-point": -0.07, "spin–orbit": 0.05}, "dissociation_energy_of_Hf(OH)3⁻_into_these_in_ωB97M-V_eV": 4.07}, {"ion pair": "e⁻ + Hf(OH)3 → Hf(OH)2⁺ + OH⁻ + e⁻", "eV": {"ωB97M-V": 10.29, "PBE0-D3(BJ)": 10.27, "r²SCAN-D4": 10.35, "B2GP-PLYP-D3(BJ)": 10.27, "CCSD(T)": 10.29}, "agreement": "They agree on its sign, and span 0.08 eV (1% of ωB97M-V's).", "of_which_eV": {"zero-point": -0.05, "spin–orbit": 0.01}}]}], "notes": ["In ωB97M-V the lowest dissociative ionisation here is e⁻ + Hf(OH)3 → Hf(OH)2⁺ + OH + 2 e⁻, at 12.00 eV. It's the lowest in the other methods too.", "In ωB97M-V the lowest dissociative attachment here is e⁻ + Hf(OH)3 → Hf(OH)2 + OH⁻, at 3.63 eV. It's the lowest in the other methods too."]}, "structures": [{"species": "Hf(OH)3", "spin": "doublet", "⟨S²⟩_in_ωB97M-V": 0.75, "in_ωB97X-D3(BJ)": {"parts": [{"part": "Hf", "count": 1, "Hirshfeld_charge_e": 0.67, "Hirshfeld_spin": 0.95}, {"part": "OH", "count": 3, "distances_Å": {"Hf–O": 1.932}, "Hirshfeld_charge_e": -0.22, "Hirshfeld_spin": 0.02}], "angles_degrees": {"O–Hf–O": [120]}, "zero_point_energy_eV": 0.999, "harmonic_wavenumbers_cm⁻¹": "50 111 149 151 249 256 328 330 348 670 670 696 4036 4036 4038", "atoms_Å": "Hf 0.000 0.000 0.000; O -0.210 -1.088 1.582; H -0.345 -1.586 2.382; O 1.193 -0.570 -1.408; H 1.795 -0.886 -2.074; O -0.976 1.659 -0.170; H -1.439 2.482 -0.286"}}, {"species": "Hf(OH)3⁺", "spin": "singlet", "starts_relaxed": {"by the learned potential": 32, "by DFT": 6}, "in_ωB97X-D3(BJ)": {"parts": [{"part": "Hf", "count": 1, "Hirshfeld_charge_e": 1.32}, {"part": "OH", "count": 3, "distances_Å": {"Hf–O": 1.876}, "Hirshfeld_charge_e": -0.11}], "angles_degrees": {"O–Hf–O": [114]}, "zero_point_energy_eV": 1.067, "harmonic_wavenumbers_cm⁻¹": "103 182 185 284 378 383 511 515 549 763 764 800 3930 3930 3940", "atoms_Å": "Hf 0.000 0.000 0.000; O -0.428 -1.264 1.319; H -0.775 -1.957 1.884; O 0.672 -0.748 -1.584; H 0.852 -1.200 -2.410; O -1.320 1.306 -0.269; H -2.091 1.842 -0.465"}}, {"species": "Hf(OH)3⁻", "spin": "singlet", "spins_relaxed": ["singlet", "triplet"], "starts_relaxed": {"by the learned potential": 56, "by DFT": 10}, "in_ωB97X-D3(BJ)": {"parts": [{"part": "Hf", "count": 1, "Hirshfeld_charge_e": 0.06}, {"part": "OH", "count": 3, "distances_Å": {"Hf–O": 1.997}, "Hirshfeld_charge_e": -0.35}], "angles_degrees": {"O–Hf–O": [117, 118]}, "zero_point_energy_eV": 0.937, "harmonic_wavenumbers_cm⁻¹": "83 137 139 163 172 178 364 365 401 575 576 606 3781 3784 3795", "atoms_Å": "Hf 0.000 0.000 0.000; O 0.322 -1.245 1.528; H 0.934 -0.896 2.191; O 0.888 -0.416 -1.740; H 1.636 0.160 -1.947; O -1.759 0.943 -0.066; H -1.714 1.876 0.185"}}], "run_times": ["ωB97X-D3(BJ) relaxations of a neutral species, with its vibrations, and its single points in four functionals and with spin–orbit coupling, and its ions at that structure, its Hartree–Fock orbitals and its dipole in small fields, in PySCF, 3 runs (2 to 7 atoms): 21 to 552 s each on 4 vCPUs (AMD EPYC, Intel Xeon).", "CCSD(T) in a quadruple-zeta basis, in PySCF, 6 runs (7 atoms): 111 to 525 s each on 16 vCPUs (AMD EPYC, Intel Xeon).", "search over the ions' shapes, conformers and spins, with the learned potential OrbMol-v2, 2 runs (5 to 7 atoms): 43 to 44 s each on 4 vCPUs (AMD EPYC).", "ωB97X-D3(BJ) relaxations of a cation, with its vibrations, and its single points in four functionals and with spin–orbit coupling, in PySCF, 3 runs (2 to 7 atoms): 16 to 349 s each on 4 vCPUs (AMD EPYC).", "ωB97X-D3(BJ) relaxations of an anion, with its vibrations, and its single points in four functionals and with spin–orbit coupling, in PySCF, 3 runs (2 to 7 atoms): 16 to 767 s each on 4 vCPUs (AMD EPYC).", "CCSD(T) in a quadruple-zeta basis, in PySCF, 3 runs (5 atoms): 121 to 476 s each on 8 vCPUs (AMD EPYC).", "CCSD(T) in a quadruple-zeta basis, in PySCF, 3 runs (2 atoms): 8 s each on 4 vCPUs (AMD EPYC)."]}